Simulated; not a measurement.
{"formula": "LiCeBiS4", "space_group": "Imma", "property": "effective masses", "method": {"name": "r²SCAN+rVV10 without spin–orbit coupling or phonons, as the bare bands' conductivity masses, averaged over each edge's carriers at 300 K", "program": "The DFT code and BoltzTraP2 26.3.1"}, "notes": ["A carrier's mass is the harmonic mean over directions.", "The distance to the next band is the least at one k-point, among the states within 0.1 eV of the edge.", "A density-of-states mass gives the effective density of states at 300 K, and can lie under the conductivity mass where a band isn't parabolic.", "Spin–orbit coupling on its heavy atoms can change the masses markedly.", "Values are capped at 50 mₑ. A heavier mass is only rough, and the interpolation's noise can make it far too light.", "Coordinates of k are in the reciprocal axes of the conventional cell.", "The remaining notes are on the crystal's structure and ground state.", "r²SCAN leaves the 4f electron of trivalent Ce at the Fermi level, which can make an insulator a metal. A partly filled 4f shell has several states in r²SCAN, and a calculation can end in one that is up to 0.1 eV per atom above the lowest.", "With spin–orbit coupling a gap in r²SCAN+rVV10 is usually too narrow, so it needn't be nearer the real one than the gap without."], "caution": "Some of these results are doubtful; see the notes after them.", "structure": {"cell": {"a": 7.891, "b": 8.119, "c": 11.293}, "sites": [["Li", "4e", 0, 0.25, 0.6276], ["Ce", "4a", 0, 0, 0], ["Bi", "4c", 0.25, 0.25, 0.25], ["S", "8h", 0, 0.0047, 0.2394], ["S", "8i", 0.2339, 0.25, 0.002]], "relaxed_in": "r²SCAN+rVV10", "starting_structure": "a calculated one from the Alexandria database"}, "values": {"electron_mass_mₑ": 48, "electron_masses_by_direction_mₑ": {"along b": 16, "along a": "over 50", "along c": "over 50"}, "electron_density_of_states_mass_mₑ": 31, "effective_density_of_conduction_states_at_300_K_per_cm3": 4.3e+21, "conduction_bottom_at": "zone-boundary point k = (0.5, 0, 0.5)", "distance_to_the_next_conduction_band_eV": 0.0, "hole_mass_mₑ": 1.3, "hole_masses_by_direction_mₑ": {"along c": 0.86, "along a": 1.2, "along b": 2.4}, "hole_density_of_states_mass_mₑ": 2.6, "effective_density_of_valence_states_at_300_K_per_cm3": 1e+20, "valence_top_at": "zone-boundary point k = (0, 0, 1)", "distance_to_the_next_valence_band_eV": 0.01}, "ground_state": {"method": "r²SCAN+rVV10", "program": "dft", "energy_above_hull_meV_per_atom": 59, "magnetic_order": "none"}, "notes_on_the_results": {"notes": ["The conduction band comes within 0.02 eV of its bottom at the zone-boundary point k = (0, 0, 1) too.", "Electrons, whose edge lies at the zone-boundary point k = (0.5, 0, 0.5): 16.4 mₑ along b, 900 along a and 1100 along c, with a harmonic mean of 47.6. Their band comes within 0.02 eV of that edge at the zone-boundary point k = (0, 0, 1), where the gap counts as direct. Their density-of-states mass, with all bands and valleys, is 31.1 mₑ. At the edge's own wavevector, the next band lies 0.04 eV higher. Among the states within 0.1 eV of the edge, that vertical distance falls to zero.", "With spin–orbit coupling the conduction bottom is at Γ, so the electrons' masses may differ from these.", "The gap of these bands, 0.88 eV, is well under HSE06's with spin–orbit coupling, 1.48, so their edges may be other states than the real ones, or have other shapes.", "The conduction band may be cerium's 4f, which r²SCAN misplaces.", "The remaining notes are on the crystal's structure and ground state.", "Spin–orbit coupling narrows the gap in r²SCAN+rVV10 little, if at all. In our tests on such compounds of Pb, Bi or Po, that gap was typically 20 to 30% narrower than HSE06's, which may itself be too wide.", "Its Ce comes out tetravalent, with no moment, which is doubtful in a compound without N, O, F or Cl: in our tests Ce was trivalent in all 30 such compounds that had a gap and a measured structure, though most of their formulas ask for that. So the real crystal, if it exists, may have moments on Ce, and then a narrower gap or none, whatever the method's usual error."], "on_the_method": {"known_error": "We have no test on bands as narrow as its electrons', whose masses depend strongly on the functional, and whose real carriers often hop as small polarons."}}, "run_times": {"this_property": ["r²SCAN+rVV10 single point with band energies, 6 runs (14 atoms, 4×4×4 k-mesh): from 8 s (bands at 30 k-points) to 34 s (bands at 228 k-points) on 16 vCPUs (Intel Xeon), summing to 2.2 min.", "r²SCAN+rVV10 single point with band energies (14 atoms, 4×4×4 k-mesh, bands at 1 k-point): 9 s on 4 vCPUs (Intel Xeon).", "BoltzTraP2, band interpolation and Boltzmann transport (14 atoms, 16 bands, 666 irreducible k-points): 16 s on 4 vCPUs (AMD EPYC).", "Together these used 37 vCPU-minutes."]}}